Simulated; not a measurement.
{"formula": "Y2Rh4In3", "space_group": "Cmce", "property": "relaxed structure and formation energy", "method": {"name": "r²SCAN", "program": "dft", "known_error": "On alloys and other crystals with few anions or none in our tests, it missed measured formation enthalpies by 0.05 eV per atom and volumes by 1.5% on average. Its competing phases and elements may have used any of our builds. Put on one zero, their energies agreed within 0.13 meV per atom in nine of ten, but about one magnetic run in fifty ended in another state."}, "notes": ["A learned potential took the relaxation's first steps, and DFT finished it. No distortion of lower symmetry was looked for, except any that an order of spins or orbitals brings, so the crystal may be unstable against one.", "The hull is built from a list of measured and predicted phases of these elements, in the same method. Most of those were relaxed by a learned potential and then loosely by DFT, which in a few left the potential's cell as it was.", "In our tests the cohesive energies of 22 transition metals missed by 0.4 eV per atom on average, and a compound carries its elements' errors in proportion.", "The states at the Fermi level are averaged over about 0.1 eV.", "A label such as Rh1 counts that element's sites, in the structure's order.", "The formation energy is relative to hcp Y (ferromagnetic in r²SCAN, unlike the real metal; the moments lower that metal by about 40 meV per Y atom), fcc Rh and tetragonal In.", "Our list of phases has no other structure of this formula, so none was compared."], "values": {"formation_energy_eV_per_atom": -0.704, "energy_above_hull_meV_per_atom": 60, "cohesive_energy_eV_per_atom": 4.84, "band_gap_eV": 0.0, "states_at_fermi_level_per_eV_per_atom": 0.45, "unenhanced_sommerfeld_coefficient_mJ_per_K2_per_mol_of_atoms": 1.07, "density_g_per_cm3": 8.84, "volume_Å3_per_atom": 19.49, "magnetic_order": "none", "dimensions_of_bonding": 3, "is_polar": false, "nearest_neighbours_Å": {"Rh–In": 2.63, "Y–Rh": 2.81}, "neighbours": {"Y": "7 Rh (5 at 2.81 to 3.14 and 2 at 3.53 Å), 7 In at 3.34 to 3.60 Å and 1 Y at 3.60 Å", "Rh1": "3 In (2 at 2.63 and 1 at 2.70 Å), 4 Y (2 at 2.81 and 2 at 3.53 Å) and 4 Rh (2 at 2.87 and 2 at 2.94 Å)", "Rh2": "5 In (2 at 2.74, 1 at 2.75 and 2 at 2.78 Å), 2 Rh at 2.87 Å and 3 Y (1 at 2.90 and 2 at 3.14 Å)", "In1": "6 Rh (4 at 2.63 and 2 at 2.75 Å) and 6 Y (2 at 3.39 and 4 at 3.45 Å) [distorted icosahedron]", "In2": "5 Rh (1 at 2.70, 2 at 2.74 and 2 at 2.78 Å), 2 In at 2.94 Å and 4 Y (2 at 3.34 and 2 at 3.60 Å) [2 more In at 3.57 Å]"}, "lowest_mixture_of_other_formulas": [{"formula": "YRh2In", "space_group": "Fm-3m", "share_of_atoms": 0.556, "formation_energy_eV_per_atom": -0.81, "structure_is_from": "the Materials Project"}, {"formula": "YRh4In3", "space_group": "P4/mmm", "share_of_atoms": 0.222, "formation_energy_eV_per_atom": -0.684, "structure_is_by_analogy": true}, {"formula": "YRhIn2", "space_group": "Cmcm", "share_of_atoms": 0.222, "formation_energy_eV_per_atom": -0.726, "structure_is_by_analogy": true}], "energy_above_that_mixture_meV_per_atom": 60}, "structure": {"cell": {"a": 5.881, "b": 16.887, "c": 7.066}, "sites": [["Y", "8f", 0, 0.1005, 0.4154], ["Rh", "8e", 0.25, 0.4238, 0.25], ["Rh", "8f", 0, 0.1621, 0.0328], ["In", "4a", 0, 0, 0], ["In", "8e", 0.25, 0.2641, 0.25]], "relaxed_in": "r²SCAN", "before_relaxation": {"source": "a guess, made by putting other elements into a known structure and scaling its cell", "space_group": "Cmce", "cell": {"a": 5.902, "b": 17.091, "c": 6.99}, "sites": [["Y", "8f", 0, 0.1032, 0.4217], ["Rh", "8e", 0.25, 0.4225, 0.25], ["Rh", "8f", 0, 0.1637, 0.0317], ["In", "4a", 0, 0, 0], ["In", "8e", 0.25, 0.2649, 0.25]]}}, "notes_on_the_results": {"notes": ["No lower state came from starting with parallel spins."]}, "run_times": {"relaxation_and_ground_state": ["The learned potential PET-MAD, first guess at the structure, which DFT may not use (18 atoms): 12 s on 4 vCPUs (AMD EPYC).", "r²SCAN single point, 2 runs (18 atoms): 33 s (120 k-points, light settings) and 41 s (24 k-points, spin-polarised) on 4 vCPUs (Intel Xeon).", "r²SCAN single point, 3 runs (18 atoms): from 19 s to 27 s (both of those: 120 k-points, spin-polarised, light settings) on 16 vCPUs (Intel Xeon), summing to 68 s.", "r²SCAN relaxation (18 atoms, 120 k-points, 5 steps): 25 s on 16 vCPUs (Intel Xeon).", "r²SCAN single point with band energies (18 atoms, 144 k-points, bands at 116 k-points): 33 s on 16 vCPUs (Intel Xeon).", "Together these used 39 vCPU-minutes."]}}